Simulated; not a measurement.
{"formula": "Sc2MnNi9", "space_group": "P4/mmm", "property": "Bader charges", "method": {"name": "r²SCAN, with Bader's analysis of the density", "program": "our DFT code", "known_error": "In our tests on over 100 crystals, our DFT code's and VASP's mean charges of an element differed by 0.01 e in the median, and by about 0.3 e at most, in perchlorates, where our DFT code's match a calculation with all the electrons."}, "notes": ["Sites are numbered by element in the order of the structure's list, and are given only where an element's atoms differ by 0.05 e or more.", "A Bader charge is not an oxidation state: in a salt it's usually smaller, and in an alloy it also counts how the atoms share the space.", "Our own script averages the atoms' charges, and gives any maximum of the density on a bond between two like atoms of a non-metal or metalloid to those atoms.", "Electrons between the atoms, as in an electride, count as an atom's unless the density has a maximum there.", "The remaining notes are on the crystal's structure and ground state.", "r²SCAN can give a metal moments that are too large, or that the real one lacks, and can choose the wrong order."], "structure": {"cell": {"a": 3.638, "c": 10.887}, "sites": [["Sc", "2g", 0, 0, 0.3298], ["Mn", "1a", 0, 0, 0], ["Ni", "1c", 0.5, 0.5, 0], ["Ni", "2e", 0, 0.5, 0.5], ["Ni", "2h", 0.5, 0.5, 0.3304], ["Ni", "4i", 0, 0.5, 0.1578]], "relaxed_in": "r²SCAN", "starting_structure": "a calculated one from the Alexandria database"}, "values": {"mean_charges_e": {"Sc": 1.5, "Mn": 0.68, "Ni": -0.41}, "charges_of_unlike_sites_e": {"Ni1": -0.21, "Ni2": -0.5, "Ni3": -0.52, "Ni4": -0.36}, "mean_basin_volumes_Å3": {"Sc": 9.2, "Mn": 10.2, "Ni": 12.8}}, "ground_state": {"method": "r²SCAN", "program": "our DFT code", "energy_above_hull_meV_per_atom": 42, "magnetic_order": "ferromagnetic"}, "run_times": {"this_property": ["Our DFT code, r²SCAN single point with Bader charges (12 atoms, 588 k-points, spin-polarised): 49 s on 16 vCPUs (Intel Xeon)."]}}